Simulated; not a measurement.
{"formula": "GaPO2S2", "space_group": "C2", "property": "spin–orbit splittings at the band edges", "method": {"name": "r²SCAN with spin–orbit coupling", "program": "dft", "known_error": "In our tests on 11 semiconductors with no atom heavier than tellurium, r²SCAN's split-off energies were typically 5% under the measured ones (in Carrier and Wei, arXiv:cond-mat/0403409), while its gaps are usually too narrow, and its spin splittings have had only one test against measurement (Sakano et al., arXiv:1205.3005)."}, "notes": ["The bands, and so the gap, were made self-consistent with spin–orbit coupling, with no atom moved.", "Coordinates of k are in the reciprocal axes of the conventional cell.", "The remaining notes are on the crystal's structure and ground state.", "The gap in r²SCAN is typically 20 to 30% too narrow, by our tests."], "structure": {"cell": {"a": 7.231, "b": 8.285, "c": 4.821, "beta": 128.29}, "sites": [["Ga", "2a", 0, 0, 0], ["P", "2b", 0, 0.2369, 0.5], ["O", "4c", 0.1255, 0.1356, 0.8394], ["S", "4c", 0.2332, 0.3713, 0.49]], "relaxed_in": "r²SCAN", "starting_structure": "a calculated one from the Open Quantum Materials Database"}, "values": {"r²SCAN_gap_without_the_coupling_eV": 3.41, "r²SCAN_gap_with_the_coupling_eV": 3.41, "valence_top_at": "zone-boundary point k = (0, 1, 0)", "conduction_bottom_at": "zone-boundary point k = (1, 0, −0.5)", "valence_spin_splitting_meV": 0, "valence_spin_splitting_coefficient_α_eV_Å": "under 0.05", "conduction_spin_splitting_meV": 0, "conduction_spin_splitting_coefficient_α_eV_Å": "under 0.05"}, "ground_state": {"method": "r²SCAN", "program": "dft", "energy_above_hull_meV_per_atom": 77, "magnetic_order": "none"}, "notes_on_the_results": {"notes": ["Without the coupling, neither edge is a threefold level that lies clear of the other bands, so no split-off energy is given.", "Spins at the valence edge: the band's two branches lie within 1 meV of each other. Near the zone-boundary point k = (0, 1, 0) they have no splitting that is linear in k, or one with a coefficient under 0.05 eV Å. The fit gives about 0.025, which is too small to be resolved here.", "Spins at the conduction edge: the band's two branches lie within 1 meV of each other. Near the zone-boundary point k = (1, 0, −0.5) they have no splitting that is linear in k, or one with a coefficient under 0.05 eV Å. The fit gives about 0.027, which is too small to be resolved here."]}, "run_times": {"this_property": ["r²SCAN+SOC single point with band energies (6 atoms, 80 k-points, with a search for the band edges over many further k-points): 12 s on 16 vCPUs (AMD EPYC)."]}}